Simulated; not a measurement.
{"formula": "Ca3Al2P4", "space_group": "C2/c", "property": "point defect", "of": {"defect": "O on P's site", "site": ["P", "8f", 0.1558, 0.0859, 0.9359]}, "method": {"name": "HSE06 supercell at one k-point, with the atoms held where r²SCAN left them after a search in PBEsol, and corrected for its size", "program": "VASP 6.6.1, with our DFT code for the band gap and the permittivities, and pydefect 0.10.1 for the correction", "known_error": "Twenty donors' levels were 0.13 eV from measured ones on average, but the eight deeper than 0.1 eV were 0.3 off and the worst 1.2."}, "notes": ["Charges from +1 to −1 were calculated, in a supercell of 54 atoms whose images lie 9.8 Å apart. There, at one mean-value k-point, away from Γ, VASP relaxed twelve defect structures with PBEsol, and then, with r²SCAN, the best at each charge that the defect held. A relaxation stops, often at its first step in the second functional, once it is predicted to gain under 4 meV more in the first or 8 meV in the second, and that gain is counted. One that runs out of steps may have up to 50 meV left. The size correction (after Kumagai and Oba) uses a static permittivity of 14 to 22 by axis. Of two sites it is on the one that is lowest at a charge of +1, by 0.39 eV in PBEsol. Its other charges were started only there, and on another site its levels may differ.", "Only the nearest neighbours are listed, so longer bonds may be left out.", "The remaining notes are on the crystal's structure and ground state.", "The gap in r²SCAN is typically 20 to 30% too narrow, by our tests."], "structure": {"cell": {"a": 12.631, "b": 9.821, "c": 6.46, "beta": 90.39}, "sites": [["Ca", "4e", 0, 0.0986, 0.25], ["Ca", "8f", 0.1206, 0.3708, 0.972], ["Al", "8f", 0.2037, 0.124, 0.5892], ["P", "8f", 0.1136, 0.3281, 0.4765], ["P", "8f", 0.1558, 0.0859, 0.9359]], "relaxed_in": "r²SCAN", "starting_structure": "a calculated one from the Materials Project"}, "values": {"host_band_gap_eV": 1.93, "stable_charges": [1, -1], "transition_levels": [{"charges": "+1/-1", "above_valence_band_eV": 1.74, "below_conduction_band_eV": 0.19}]}, "ground_state": {"method": "r²SCAN", "program": "our DFT code", "energy_above_hull_meV_per_atom": 0, "magnetic_order": "none"}, "notes_on_the_results": {"notes": ["VASP then ran HSE06 on three of the defect's structures and on the perfect cell, with the atoms held. Those are the states that were stable in r²SCAN or might become so, and the hybrid hasn't tested any other charge. The valence-band top is the perfect cell's highest level, moved by r²SCAN's step from its k-point to the true top, and the gap of 1.9 eV is HSE06's by our DFT code.", "As the Fermi level rises through the gap, the defect's charge goes from +1 to −1. (+1/−1) lies 1.74 eV above the valence-band top and 0.19 eV below the conduction-band bottom. It takes more than one electron at once (negative U), and there the charge 0 lies 0.11 eV higher.", "Counting from the valence-band top, the study from r²SCAN's energies, in the same gap, has (+1/−1) at 1.74 eV.", "At a charge of +1, it has 2 Al at 1.83 Å and 2 Ca at 2.81 to 3.01 Å, where P had 2 Al at 2.36 Å and 4 Ca at 2.84 to 2.93 Å (of which 2 Ca are now 3.18 to 3.45 Å away), and lies 0.5 Å off the site. At a charge of −1, it has 2 Al at 1.81 to 1.92 Å and 2 Ca at 2.28 to 2.48 Å, where P had 2 Al at 2.36 Å and 4 Ca at 2.84 to 2.93 Å (of which 2 Ca are now 3.66 to 3.88 Å away), and lies 0.9 Å off the site, and one Al atom has moved 0.9 Å towards the defect's site."]}, "run_times": {"this_property": ["Our DFT code, r²SCAN single point (18 atoms, 24 k-points): 9 s on 4 vCPUs (Intel Xeon Platinum 8375C).", "Our DFT code, HSE06 single point with band energies (18 atoms, 36 k-points, bands at 1 k-point): 3.3 min on 16 vCPUs (AMD EPYC).", "Our DFT code, r²SCAN single point with band energies (18 atoms, 50 k-points, bands at 4 k-points): 17 s on 4 vCPUs (Intel Xeon 6975P-C).", "Our DFT code, r²SCAN DFPT Γ-point phonons, permittivity and Born charges with their ground state (18 atoms, 48 k-points, further k-points of its own for the field's response): 5.5 min on 4 vCPUs (Intel Xeon 6975P-C).", "pydefect, finite-size charge corrections, 13 runs: 2 to 4 s each on 4 vCPUs (AMD EPYC), summing to 38 s.", "Its runs, timed or not, include those on the perfect crystal, and the semilocal search for the defect's structures."]}}